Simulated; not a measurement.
{"formula": "Sr2(NO3)(OH)3", "space_group": "P-62m", "property": "point defect", "of": {"defect": "interstitial Li"}, "method": {"name": "HSE06 supercell at one k-point, with the atoms held where r²SCAN left them after a search in PBEsol, and corrected for its size", "program": "VASP 6.6.1, with our DFT code for the band gap and the permittivities, and pydefect 0.10.1 for the correction"}, "notes": ["Charges from +1 to −3 were calculated, in a supercell of 72 atoms whose images lie 9.7 Å apart. There, at one mean-value k-point, away from Γ, VASP relaxed eleven defect structures with PBEsol, and then, with r²SCAN, the best at each charge that the defect held. A relaxation stops, often at its first step in the second functional, once it is predicted to gain under 4 meV more in the first or 8 meV in the second, and that gain is counted. One that runs out of steps may have up to 50 meV left. The size correction (after Kumagai and Oba) uses a static permittivity of 7.8 to 8.8 by axis.", "Only its likeliest places were calculated, so a lower one may have been missed. Only the nearest neighbours are listed, so longer bonds may be left out.", "The remaining notes are on the crystal's structure and ground state.", "The gap in r²SCAN is typically 20 to 30% too narrow, by our tests."], "caution": "Some of these results are doubtful; see the notes after them.", "values": {"host_band_gap_eV": 4.74, "stable_charges": null, "transition_levels": [{"charges": "+1/0", "above_valence_band_eV": 2.97, "below_conduction_band_eV": 1.77}]}, "structure": {"cell": {"a": 6.596, "c": 3.555}, "sites": [["Sr", "2c", "1/3", "2/3", 0], ["N", "1a", 0, 0, 0], ["H", "3g", 0.3082, 0, 0.5], ["O", "3f", 0.8102, 0, 0], ["O", "3g", 0.4543, 0, 0.5]], "relaxed_in": "r²SCAN", "starting_structure": "a measured one from the Crystallography Open Database"}, "ground_state": {"method": "r²SCAN", "program": "our DFT code", "energy_above_hull_meV_per_atom": 0, "magnetic_order": "none"}, "notes_on_the_results": {"notes": ["VASP then ran HSE06 on five of the defect's structures and on the perfect cell, with the atoms held. Those are the states that were stable in r²SCAN or might become so, and the hybrid hasn't tested any other charge. The valence-band top is the perfect cell's highest level, moved by r²SCAN's step from its k-point to the true top, and the gap of 4.7 eV is HSE06's by our DFT code.", "The study in r²SCAN has these doubts. The closed shell at a charge of −1 came out unstable beside a stable open one, from whose structure it wasn't started. So a lower form or spin of it may have been missed, and its energy and levels aren't settled. A charge more negative than 0 would be unusual for this defect, and isn't counted. Whether a charge more negative than −1 is stable isn't known, since that turns on an energy that this method can't give. The hybrid ran only on its structures, so a level beside a charge of −1 and −3 isn't settled here either.", "As the Fermi level rises through the gap, the defect's charge seems to go from +1 to 0, then −3. (+1/0) lies 2.97 eV above the valence-band top and 1.77 eV below the conduction-band bottom. (0/−3) isn't settled, and came out 4.32 eV above the valence-band top and 0.43 eV below the conduction-band bottom. It takes more than one electron at once (negative U), and there the charge −1 lies 0.37 eV higher and −2 lies 0.42 eV higher.", "Counting from the valence-band top, the study from r²SCAN's energies, in the same gap, has (+1/0) at 2.81 eV; (0/−3) at 4.07 eV. Not all of that study's levels are settled.", "At a charge of +1, it has 4 O at 1.85 to 1.88 Å, 2 H at 2.06 Å and 1 N at 2.19 Å. At a charge of 0, with one unpaired electron and 47% of the atoms' spin on one N, it has 4 O at 1.81 to 2.02 Å and 1 H at 1.93 Å. At a charge of −3, it has 4 O at 1.79 to 2.04 Å and 2 H at 1.94 to 2.05 Å.", "At a charge of −1, HSE06 leaves a force of 0.8 eV/Å, net of any in the perfect cell, on an atom of a localised state that misses being stable by 0.37 eV, so that state might gain up to some tenths of an eV by relaxing.", "At a charge of −3 the defect has more electrons than its kind usually holds. The extra electrons may be trapped on the host's atoms beside it, and no run shows whether they would be lower if trapped far away.", "HSE06 often makes so wide a gap too narrow, by a few tenths of an eV or, in the widest, by over 2 eV, so levels may lie further from one edge or both than is given, and one just inside the true gap may be missed."], "on_the_method": {"known_error": "This sort of defect wasn't checked systematically, but donors' levels deeper than 0.1 eV were 0.3 eV from measured ones on average, and anion vacancies' 0.5 eV."}}, "run_times": {"this_property": ["Our DFT code, r²SCAN single point (12 atoms, 112 k-points): 6 s on 4 vCPUs (AMD EPYC).", "Our DFT code, HSE06 single point with band energies (12 atoms, 54 k-points, bands at 2 k-points): 23 s on 16 vCPUs (AMD EPYC).", "Our DFT code, r²SCAN single point with band energies (12 atoms, 200 k-points, bands at 4 k-points): 7 s on 4 vCPUs (AMD EPYC).", "Our DFT code, r²SCAN DFPT Γ-point phonons, permittivity and Born charges with their ground state (12 atoms, 112 k-points, further k-points of its own for the field's response): 17 s on 16 vCPUs (AMD EPYC).", "pydefect, finite-size charge corrections, 17 runs: 2 to 4 s each on 4 vCPUs, summing to 38 s.", "Its runs, timed or not, include those on the perfect crystal, and the semilocal search for the defect's structures."]}}